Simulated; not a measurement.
{"formula": "LaZn3Ge", "space_group": "Cmcm", "property": "orbital make-up of the electronic states", "method": {"name": "r²SCAN, with Löwdin's projections of the states", "program": "our DFT code", "known_error": "In our tests on 61 crystals, our DFT code and VASP agreed within 0.05 eV on a centre and 1 point on a share nine times in ten, but another choice of orbitals often changes a share by 10 to 60% of itself, and typically moves a centre by 0.1 eV, or by 0.3 for an early metal's d and 0.7 for a metal's p."}, "notes": ["Our DFT code projects the states on free atoms' orbitals, made orthogonal by Löwdin's method, and our own script averages over energy, so counts and shares are approximate.", "A shell's centre is the mean energy of the middle 80% of its filled states, over all its element's atoms, and its marks are the means around their 10% and 90% points. Its count includes its share of the bonds, so a formally empty shell has one too.", "In our tests against measurement (in arXiv:1505.05245 and arXiv:2007.11150), r²SCAN put the d states of Zn and Cd 1.6 to 3.2 eV too high.", "Energies are from the Fermi level, and states are counted down to −12 eV, or −17 for La 5d, Zn 3d, Ge 4s and Ge 4p. A shell may have gaps between its marks, so its centre is a mean and needn't be a level. Weight in a distant band can pull a mark far out, and the centre too.", "Densities of states are of both spins, and are converged to about 5%, except beside narrow peaks and in dips. Those at the Fermi level are averaged over about 0.1 eV, so beside a steep edge they take in its tail.", "The rest of the states lies in shells that aren't named, such as most elements' outer s, or in no orbital, as between the atoms. Most metals' empty p shells aren't projected on, so their neighbours' counts and shares take in part of that weight.", "The d shell of La is wide enough to take in part of the neighbours' states, so its weight in the filled states and at the Fermi level can be too high.", "The f shell of La is empty in the free atom, so its count is mixed in from other states, and its weight in the filled states and at the Fermi level depends much on the projection."], "values": {"filled_shells": {"La 5d": {"electrons_per_atom": 2.7, "centre_eV": -2.33, "lower_mark_eV": -7.3, "upper_mark_eV": -0.4}, "La 4f": {"electrons_per_atom": 0.2, "centre_eV": -1.68, "lower_mark_eV": -5.5, "upper_mark_eV": -0.2}, "Zn 3d": {"electrons_per_atom": 9.9, "centre_eV": -7.58, "lower_mark_eV": -8.0, "upper_mark_eV": -7.1}, "Ge 4s": {"electrons_per_atom": 1.6, "centre_eV": -8.87, "lower_mark_eV": -10.3, "upper_mark_eV": -3.8}, "Ge 4p": {"electrons_per_atom": 3.6, "centre_eV": -2.96, "lower_mark_eV": -6.3, "upper_mark_eV": -1.2}}, "states_at_the_fermi_level_per_eV_per_atom": 0.3, "mean_states_per_eV_per_atom_in_ranges_from_the_fermi_level": {"−1.5 to 0 eV": 0.38, "−0.3 to 0 eV": 0.33, "0 to 0.3 eV": 0.26, "0 to 1.5 eV": 0.34}, "shares_at_the_fermi_level_percent": {"La 5d": 41, "Ge 4p": 15, "La 4f": 6, "Zn 3d": 2, "Ge 4s": 1, "the rest": 34}, "states_at_the_fermi_level_per_eV_per_atom_of_its_element": {"La 5d": 0.62, "La 4f": 0.097, "Zn 3d": 0.008, "Ge 4s": 0.022, "Ge 4p": 0.22}}, "structure": {"cell": {"a": 6.079, "b": 10.53, "c": 6.001}, "sites": [["La", "4c", 0, 0.2486, 0.25], ["Zn", "4c", 0, 0.8736, 0.25], ["Zn", "8e", 0.2497, 0, 0], ["Ge", "4c", 0, 0.6373, 0.25]], "relaxed_in": "r²SCAN", "starting_structure": "a calculated one from the Alexandria database"}, "ground_state": {"method": "r²SCAN", "program": "our DFT code", "energy_above_hull_meV_per_atom": 0, "magnetic_order": "none"}, "notes_on_the_results": {"notes": ["Within 1.5 eV of the Fermi level the density of states, per eV and atom and averaged over about 0.1 eV, is highest (0.52) at +1.20 eV. Within 1.5 eV of the Fermi level it is lowest (0.19) at +0.35 eV."]}, "run_times": {"this_property": ["Our DFT code, r²SCAN single point with density of states (10 atoms, 294 k-points, 1,859-point k-mesh for the density of states): 38 s on 16 vCPUs (AMD EPYC)."]}}